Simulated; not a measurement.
{"formula": "PaSiO4", "space_group": "I4_1/amd", "property": "orbital make-up of the electronic states", "method": {"name": "r²SCAN, with Löwdin's projections of the states", "program": "our DFT code", "known_error": "In our tests on 61 crystals, our DFT code and VASP agreed within 0.05 eV on a centre and 1 point on a share nine times in ten, but another choice of orbitals often changes a share by 10 to 60% of itself, and typically moves a centre by 0.1 eV, or by 0.3 for an early metal's d and 0.7 for a metal's p."}, "notes": ["Our DFT code projects the states on free atoms' orbitals, made orthogonal by Löwdin's method, and our own script averages over energy, so counts and shares are approximate.", "A shell's centre is the mean energy of the middle 80% of its filled states, over all its element's atoms, and its marks are the means around their 10% and 90% points. Its count includes its share of the bonds, so a formally empty shell has one too.", "What a shell has below the lowest energy that is counted, as in the 2s bands of N, O and F, is left out, so its count can be short.", "Energies are from the valence-band top, and states are counted down to −12 eV. A shell may have gaps between its marks, so its centre is a mean and needn't be a level. Weight in a distant band can pull a mark far out, and the centre too.", "In reality the 5f states of Pa are much changed by spin–orbit coupling and by correlation, which are left out, so their figures are only a rough guide.", "The shares of the highest filled and the lowest empty state are means over any states that are degenerate with them. Those within 0.3 eV can differ, since a flatter band nearby can outweigh that state.", "The rest of the states lies in shells that aren't named, such as most elements' outer s, or in no orbital, as between the atoms. Most metals' empty p shells aren't projected on, so their neighbours' counts and shares take in part of that weight.", "The d shell of Pa is wide enough to take in part of the neighbours' states, so its weight in the filled states can be too high.", "The remaining notes are on the crystal's structure and ground state.", "Few compounds of Pa have been made, so a missing competing phase is likelier than usual.", "A partly filled 5f shell has several states in r²SCAN, and a calculation can end in one that is up to 0.1 eV per atom above the lowest, with another gap and another ranking of the magnetic orders.", "r²SCAN puts the filled 5f levels of protactinium too high and the empty ones too low, so the real gap may be much wider than r²SCAN's, as it was by 1.5 to 2 eV in our tests of three dioxides.", "r²SCAN can choose the wrong magnetic order, or give one to a crystal that really has none."], "caution": "The crystal's structure or ground state is in some doubt; see the notes after the results.", "values": {"filled_shells": {"Pa 6d": {"electrons_per_atom": 1.4, "centre_eV": -7.01, "lower_mark_eV": -9.1, "upper_mark_eV": -5.3}, "Pa 5f": {"electrons_per_atom": 1.7, "centre_eV": -2.32, "lower_mark_eV": -7.1, "upper_mark_eV": 0.0}, "Si 3p": {"electrons_per_atom": 0.8, "centre_eV": -7.77, "lower_mark_eV": -8.5, "upper_mark_eV": -6.2}, "O 2p": {"electrons_per_atom": 4.9, "centre_eV": -6.14, "lower_mark_eV": -8.7, "upper_mark_eV": -4.5}}, "shares_within_0.3_eV_of_the_valence_band_top_percent": {"Pa 5f": 95, "O 2p": 4, "the rest": 1}, "shares_within_0.3_eV_of_the_conduction_band_bottom_percent": {"Pa 5f": 94, "Pa 6d": 3, "O 2p": 2, "the rest": 1}, "shares_of_the_highest_filled_state_percent": {"Pa 5f": 94, "O 2p": 6, "the rest": 1}, "shares_of_the_lowest_empty_state_percent": {"Pa 5f": 94, "Pa 6d": 2, "O 2p": 2, "the rest": 2}}, "structure": {"origin_choice": 2, "cell": {"a": 7.05, "c": 6.314}, "sites": [["Pa", "4a", 0, 0.75, 0.125], ["Si", "4b", 0, 0.25, 0.375], ["O", "16h", 0, 0.0719, 0.2089]], "relaxed_in": "r²SCAN", "starting_structure": "a guess, made by putting other elements into another crystal's structure, and relaxing or resizing it with learned potentials"}, "ground_state": {"method": "r²SCAN", "program": "our DFT code", "energy_above_hull_meV_per_atom": 13, "magnetic_order": "antiferromagnetic"}, "notes_on_the_results": {"notes": ["The remaining notes are on the crystal's structure and ground state.", "The ground state's moments on protactinium are the spins alone, without the orbital moments that spin–orbit coupling brings. The real moments on protactinium, and their order, may be quite different, or they may vanish."]}, "run_times": {"this_property": ["Our DFT code, r²SCAN single point with density of states (24 atoms, 108 k-points, 726-point k-mesh for the density of states, spin-polarised): 1.7 min on 16 vCPUs (AMD EPYC)."]}}